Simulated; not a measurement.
{"formula": "Zr3RhPt2Zn2Al", "space_group": "Amm2", "property": "relaxed structure and formation energy", "method": {"name": "r²SCAN", "program": "dft", "known_error": "On alloys and other crystals with few anions or none in our tests, it missed measured formation enthalpies by 0.05 eV per atom and volumes by 1.5% on average. Its competing phases and elements may have used any of our builds. Put on one zero, their energies agreed within 0.13 meV per atom in nine of ten, but about one magnetic run in fifty ended in another state."}, "notes": ["A learned potential took the relaxation's first steps, and DFT finished it. No distortion of lower symmetry was looked for, except any that an order of spins or orbitals brings, so the crystal may be unstable against one.", "The values with spin–orbit coupling rest on a further run, with no atom moved. All the others leave it out.", "The hull is built from a list of measured and predicted phases of these elements, in the same method. Most of those were relaxed by a learned potential and then loosely by DFT, which in a few left the potential's cell as it was.", "In our tests the cohesive energies of 22 transition metals missed by 0.4 eV per atom on average, and a compound carries its elements' errors in proportion.", "The states at the Fermi level are averaged over about 0.1 eV.", "A label such as Zr1 counts that element's sites, in the structure's order.", "Our list of phases has no other structure of this formula, so none was compared."], "values": {"formation_energy_eV_per_atom": -0.906, "energy_above_hull_meV_per_atom": 24, "cohesive_energy_eV_per_atom": 5.4, "band_gap_eV": 0.0, "states_at_fermi_level_per_eV_per_atom": 0.57, "unenhanced_sommerfeld_coefficient_mJ_per_K2_per_mol_of_atoms": 1.36, "density_g_per_cm3": 9.86, "volume_Å3_per_atom": 17.3, "magnetic_order": "none", "formation_energy_with_spin_orbit_eV_per_atom": -0.907, "band_gap_with_spin_orbit_eV": 0.0, "states_at_fermi_level_with_spin_orbit_per_eV_per_atom": 0.57, "dimensions_of_bonding": 3, "is_polar": true, "nearest_neighbours_Å": {"Rh–Al": 2.49, "Rh–Zn": 2.6, "Pt–Al": 2.66, "Zr–Pt": 2.8}, "neighbours": {"Zr1": "4 Pt at 2.81 Å, 1 Rh at 2.82 Å, 4 Zn at 3.04 Å, 2 Al at 3.07 Å and 2 Zr at 3.52 Å", "Zr2": "4 Pt (2 at 2.80 and 2 at 2.82 Å), 1 Rh at 2.85 Å, 4 Zn (2 at 2.98 and 2 at 3.03 Å), 2 Al at 3.09 Å and 2 Zr at 3.52 Å", "Rh": "2 Al at 2.49 Å, 4 Zn at 2.60 Å and 3 Zr (1 at 2.82 and 2 at 2.85 Å)", "Pt": "1 Al at 2.66 Å, 2 Zn at 2.69 Å and 6 Zr (2 at 2.80, 2 at 2.81 and 2 at 2.82 Å)", "Zn": "2 Rh at 2.60 Å, 2 Pt at 2.69 Å and 6 Zr (2 at 2.98, 2 at 3.03 and 2 at 3.04 Å)", "Al": "2 Rh at 2.49 Å, 2 Pt at 2.66 Å and 6 Zr (2 at 3.07 and 4 at 3.09 Å)"}, "shortest_distances_of_other_pairs_Å": {"Zn–Al": 3.19, "Zn–Zn": 3.31, "Rh–Rh": 3.52, "Pt–Pt": 3.52, "Al–Al": 3.52}, "lowest_mixture_of_other_formulas": [{"formula": "ZrRhZn", "space_group": "Cmcm", "share_of_atoms": 0.333, "formation_energy_eV_per_atom": -0.735, "structure_is_from": "Alexandria"}, {"formula": "Zr3Pt3ZnAl2", "space_group": "Amm2", "share_of_atoms": 0.333, "formation_energy_eV_per_atom": -1.068, "structure_is_from": "OQMD"}, {"formula": "Zr3Pt3Zn2Al", "space_group": "Amm2", "share_of_atoms": 0.333, "formation_energy_eV_per_atom": -0.988, "structure_is_from": "OQMD"}], "energy_above_that_mixture_meV_per_atom": 24}, "structure": {"cell": {"a": 3.519, "b": 12.474, "c": 7.094}, "sites": [["Zr", "2a", 0, 0, 0], ["Zr", "4d", 0, 0.2013, 0.4136], ["Rh", "2a", 0, 0, 0.6027], ["Pt", "4e", 0.5, 0.1635, 0.1142], ["Zn", "4e", 0.5, 0.1328, 0.7395], ["Al", "2b", 0.5, 0, 0.3544]], "relaxed_in": "r²SCAN", "before_relaxation": {"source": "a calculated one from the Open Quantum Materials Database", "space_group": "Amm2", "cell": {"a": 3.531, "b": 12.565, "c": 7.154}, "sites": [["Zr", "2a", 0, 0, 0], ["Zr", "4d", 0, 0.2008, 0.4144], ["Rh", "2a", 0, 0, 0.6026], ["Pt", "4e", 0.5, 0.1632, 0.1152], ["Zn", "4e", 0.5, 0.133, 0.7405], ["Al", "2b", 0.5, 0, 0.3535]]}}, "notes_on_the_results": {"notes": ["The formation energy is relative to ω-Zr (lower in r²SCAN than its usual form), fcc Rh, fcc Pt, hcp Zn and fcc Al.", "No lower state came from starting with parallel or opposed spins."]}, "run_times": {"relaxation_and_ground_state": ["The learned potential PET-MAD, first guess at the structure, which DFT may not use (9 atoms): 9 s on 4 vCPUs (Intel Xeon).", "r²SCAN single point, 9 runs (9 atoms): from 12 s (250 k-points, light settings) to 30 s (576 k-points) on 4 vCPUs (AMD EPYC), summing to 3.0 min.", "r²SCAN single point, 4 runs (spin-polarised, light settings): from 12 s (9 atoms, 210 k-points) to 22 s (18 atoms, 5×5×5 k-mesh) on 16 vCPUs (AMD EPYC), summing to 74 s.", "r²SCAN relaxation (9 atoms, 256 k-points, 5 steps): 11 s on 16 vCPUs (AMD EPYC).", "r²SCAN single point with band energies (9 atoms, 288 k-points, bands at 228 k-points): 14 s on 16 vCPUs (AMD EPYC).", "r²SCAN single point with density of states (9 atoms, 128 k-points, 1,024-point k-mesh for the density of states): 11 s on 16 vCPUs (AMD EPYC).", "r²SCAN+SOC single point with density of states (9 atoms, 128 k-points, 1,024-point k-mesh for the density of states): 38 s on 16 vCPUs (AMD EPYC).", "Together these used 52 vCPU-minutes."]}}